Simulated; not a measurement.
{"formula": "CaC2", "space_group": "C2/m", "property": "effective masses", "method": {"name": "r²SCAN without spin–orbit coupling or phonons, as the bare bands' conductivity masses, averaged over each edge's carriers at 300 K", "program": "The DFT code and BoltzTraP2 26.3.1", "known_error": "In our tests against HSE06 with spin–orbit coupling, r²SCAN's mean masses were 8% off for the electrons of 12 semiconductors and 13% off for the holes of nine, which were mostly too light."}, "notes": ["A carrier's mass is the harmonic mean over directions.", "The distance to the next band is the least at one k-point, among the states within 0.1 eV of the edge.", "Coordinates of k are in the reciprocal axes of the conventional cell.", "The remaining notes are on the crystal's structure and ground state.", "The gap in r²SCAN is typically 20 to 30% too narrow, by our tests."], "values": {"electron_mass_mₑ": 0.46, "electron_masses_by_direction_mₑ": {"at 2° from the normal to the ab plane": 0.33, "along b": 0.37, "at 2° from a": 1.2}, "electron_density_of_states_mass_mₑ": 0.57, "effective_density_of_conduction_states_at_300_K_per_cm3": 1.1e+19, "conduction_bottom_at": "zone-boundary point k = (1, 0, −0.5)", "distance_to_the_next_conduction_band_eV": 4.5, "hole_mass_mₑ": 2.7, "hole_masses_by_direction_mₑ": {"at 3° from the normal to the bc plane": 1.9, "along b": 2.4, "at 3° from c": 5.1}, "hole_density_of_states_mass_mₑ": 4.1, "effective_density_of_valence_states_at_300_K_per_cm3": 2.1e+20, "valence_top_at": "near k = (0.04, 0, 0.41)", "distance_to_the_next_valence_band_eV": 1.26}, "structure": {"cell": {"a": 5.489, "b": 5.461, "c": 4.063, "beta": 128.28}, "sites": [["Ca", "2a", 0, 0, 0], ["C", "4i", 0.3946, 0, 0.8058]], "relaxed_in": "r²SCAN", "starting_structure": "a calculated one from the Materials Project"}, "ground_state": {"method": "r²SCAN", "program": "dft", "energy_above_hull_meV_per_atom": 94, "magnetic_order": "none"}, "notes_on_the_results": {"notes": ["The remaining notes are on the crystal's structure and ground state.", "The crystal's relaxation began in space group P-1 with 6 atoms in the primitive cell, and ended within 0.03 Å of the higher symmetry of space group C2/m."]}, "run_times": {"this_property": ["r²SCAN single point with band energies, 6 runs (3 atoms, 6×6×6 k-mesh): from 4 s (bands at 1 k-point) to 7 s (bands at 320 k-points) on 4 vCPUs (AMD EPYC), summing to 34 s.", "BoltzTraP2, band interpolation and Boltzmann transport (3 atoms, 2 bands, 825 irreducible k-points): 23 s on 4 vCPUs (AMD EPYC).", "Together these used 3.8 vCPU-minutes."]}}